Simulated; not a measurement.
{"formula": "Sr2NdTaO6", "space_group": "P2_1/c", "property": "point defect", "of": {"defect": "Nd vacancy"}, "method": {"name": "HSE06 supercell at one k-point, with the atoms held where r²SCAN left them after a search in PBEsol, and corrected for its size", "program": "VASP 6.6.1, with our DFT code for the band gap and the permittivities, and pydefect 0.10.1 for the correction", "known_error": "This sort of defect wasn't checked systematically, but donors' levels deeper than 0.1 eV were 0.3 eV from measured ones on average, and anion vacancies' 0.5 eV; it binds localised holes less deeply than our study in r²SCAN, by up to 2 eV in the widest gaps."}, "notes": ["Charges from +3 to −3 were calculated, in a supercell of 80 atoms whose images lie 11.7 Å apart. There, at one mean-value k-point, away from Γ, VASP relaxed 55 defect structures with PBEsol, and then, with r²SCAN, the best at each charge that the defect held. A relaxation stops, often at its first step in the second functional, once it is predicted to gain under 4 meV more in the first or 8 meV in the second, and that gain is counted. One that runs out of steps may have up to 50 meV left. The size correction (after Kumagai and Oba) uses a static permittivity of 27 to 36 by axis.", "At a charge of −1 or above, the vacancy's holes can bond the anions around it in many ways. So further starting structures brought those anions together, or moved one towards the empty site. The most promising new structures, if any, were also relaxed in r²SCAN, and count where it finds them clearly lower. A still lower one isn't ruled out.", "Only the nearest neighbours are listed, so longer bonds may be left out.", "The remaining notes are on the crystal's structure and ground state.", "Nd is calculated as trivalent, with its 4f electrons held in the core, so their moment and levels are left out. Its PAW file is pslibrary's, regenerated with an added f projector that was set by agreement with VASP.", "The gap in r²SCAN is usually too narrow, but the 4f levels that are left out, above all Pr's and Tb's, can really lie inside a wide gap, and make the real one narrower still.", "The ground state's values with spin–orbit coupling are our DFT code's without it, plus the changes that VASP finds in r²SCAN, since our DFT code can't add it with our PAW files that hold 4f electrons in the core."], "caution": "Some of these results are doubtful; see the notes after them.", "structure": {"cell": {"a": 5.871, "b": 6.015, "c": 10.203, "beta": 124.82}, "sites": [["Sr", "4e", 0.2604, 0.0443, 0.7487], ["Nd", "2a", 0, 0, 0], ["Ta", "2d", 0.5, 0, 0.5], ["O", "4e", 0.1772, 0.0352, 0.2722], ["O", "4e", 0.2735, 0.6863, 0.0469], ["O", "4e", 0.3732, 0.2729, 0.555]], "relaxed_in": "r²SCAN", "starting_structure": "a measured one from the Crystallography Open Database"}, "values": {"host_band_gap_eV": 5.27, "stable_charges": null, "transition_levels": [{"charges": "+3/+2", "above_valence_band_eV": 0.91, "below_conduction_band_eV": 4.37}, {"charges": "+2/+1", "above_valence_band_eV": 1.21, "below_conduction_band_eV": 4.07}, {"charges": "+1/0", "above_valence_band_eV": 1.26, "below_conduction_band_eV": 4.01}, {"charges": "0/-3", "above_valence_band_eV": null, "below_conduction_band_eV": null}]}, "ground_state": {"method": "r²SCAN", "program": "our DFT code", "energy_above_hull_meV_per_atom": 0, "magnetic_order_without_4f_moments": "none"}, "notes_on_the_results": {"notes": ["VASP then ran HSE06 on seven of the defect's structures and on the perfect cell, with the atoms held. Those are the states that were stable in r²SCAN or might become so, and the hybrid hasn't tested any other charge. The valence-band top is the perfect cell's highest level, moved by r²SCAN's step from its k-point to the true top, and the gap of 5.3 eV is HSE06's by our DFT code. These values leave out spin–orbit coupling, which narrows the ground state's gap by 0.06 eV. The 4f electrons of Nd are held in the core, so any band edge, level or trapping that they would bring is left out.", "The study in r²SCAN has these doubts. The closed shell at a charge of −1 came out unstable beside a stable open one, from whose structure it wasn't started. So a lower form or spin of it may have been missed, and its energy and levels aren't settled. With the Fermi level at the valence-band top, Ta on Nd's site and a distant vacancy of Ta together may cost less, so there this vacancy may turn into such a pair. By this method a hole also traps itself in the perfect crystal, by 0.74 eV, so no more than the rest of its depth binds it to the defect. The hybrid ran only on its structures, so a level beside a charge of −1 isn't settled here either.", "A hybrid can put a charge's structures and spins in another order than r²SCAN does, and tends to favour bonds between anions. So any other one that r²SCAN had relaxed was to be repeated too, if by r²SCAN's differences of energy it would come within 0.2 eV of being stable in HSE06, or within 0.8 eV where it has more such bonds than r²SCAN's choice. That added two runs, at a charge of +1 and 0. For the charge of +1, another structure lies 0.11 eV below the first one that HSE06 ran, and takes its place. r²SCAN had put it about as low as its own choice.", "As the Fermi level rises through the gap, the defect's charge seems to go from +3 to +2, then +1, then 0, then −3. (+3/+2) lies 0.91 eV above the valence-band top and 4.37 eV below the conduction-band bottom. (+2/+1) lies 1.21 eV above the valence-band top and 4.07 eV below the conduction-band bottom. (+1/0) lies 1.26 eV above the valence-band top and 4.01 eV below the conduction-band bottom. (0/−3) isn't settled, and came out 1.40 eV above the valence-band top and 3.87 eV below the conduction-band bottom. It takes more than one electron at once (negative U), and there the charge −1 lies 0.48 eV higher and −2 lies 0.39 eV higher.", "At a charge of −3, its 6 nearest O (at first 2.35 Å away) move about 0.1 Å outwards. At a charge of 0, with one unpaired electron and 94% of the atoms' spin on two O, one O atom nearby moves 1.7 Å, and then has 1 O at 1.36 Å. At a charge of +1, one O atom nearby moves 2.1 Å, into the empty site, and then has 2 O at 1.47 Å. At a charge of +2, with one unpaired electron and 79% of the atoms' spin on two O, one O atom nearby moves 2.1 Å, into the empty site, and then has 2 O at 1.33 to 1.39 Å. At a charge of +3, one O atom nearby moves 2.6 Å, into the empty site, and then has 2 O at 1.43 to 1.46 Å, while one other O atom moves 1.8 Å, and 4 atoms have between them formed 3 O–O bonds of 1.43 to 1.47 Å.", "At a charge of 0, HSE06 leaves a force of 1.6 eV/Å, net of any in the perfect cell, on an atom, so that state might gain up to some tenths of an eV by relaxing. With self-interaction taken out, the study in r²SCAN traps a hole 1.40 eV from the valence-band top, at a charge of −2. Methods can differ by half an eV or more on such a carrier, even on one structure.", "Where this defect's charge is +3, +2 or +1, an atom has left its site, or a carrier lies some way off, so the defect has no clear centre. The size correction's point charge is then put at whichever of several places, among the defect's parts, makes the correction largest. One point charge describes so extended a defect only roughly, so those energies and their levels are less sure.", "The charge +1 is stable by only 0.03 eV, which is within this method's error, so it may not be stable at all. In the study in r²SCAN, the last hole at a charge of +3 is bound hardly more deeply, if at all, than one that traps itself in the perfect crystal, which gains 0.74 eV with its self-interaction avoided. So it may belong or pass to the host, and that charge may not be stable. In such a compound of Ta, HSE06's gap may be too wide as well as too narrow, and the levels' depths err with it."]}, "run_times": {"this_property": ["Our DFT code, r²SCAN single point (20 atoms, 36 k-points): 9 s on 4 vCPUs (Intel Xeon 6975P-C).", "Our DFT code, HSE06 single point with band energies (20 atoms, 24 k-points, bands at 4 k-points): 97 s on 16 vCPUs (AMD EPYC).", "Our DFT code, r²SCAN single point with band energies (20 atoms, 64 k-points, bands at 4 k-points): 29 s on 4 vCPUs (AMD EPYC).", "Our DFT code, r²SCAN DFPT Γ-point phonons, permittivity and Born charges with their ground state (20 atoms, 36 k-points, 144-point k-mesh for the field's response in a reduced basis): 9.6 min on 16 vCPUs (AMD EPYC).", "pydefect, finite-size charge corrections, 74 runs: 2 to 4 s each on 4 vCPUs, summing to 2.7 min.", "Its runs, timed or not, include those on the perfect crystal, and the semilocal search for the defect's structures."]}}